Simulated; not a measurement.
{"formula": "LiPdF3", "space_group": "Immm", "property": "refractive index and optical absorption", "method": {"name": "r²SCAN by independent particles, moved to HSE06's gap, without excitons, local fields, phonons or spin–orbit coupling", "program": "dft", "known_error": "In our tests on 54 crystals with direct gaps over 1.2 eV, it missed the refractive index measured below the gap by 3% on average, while Abbe numbers were about a quarter too high, and absorption near the edge was often only half the measured."}, "notes": ["The onsets share the error of HSE06's gap. We have no test on such crystals, and in our tests on nine compounds of Pd, Pt or Ir without moments, none an oxide, fluoride or chloride, HSE06 missed the measured gap by 0.3 eV on average, either way.", "Coordinates of k are in the reciprocal axes of the conventional cell."], "caution": "Some of these results are doubtful; see the notes after them.", "values": {"refractive_index_at_long_wavelengths": 1.68, "electronic_permittivity": 2.82, "refractive_index_at_589_nm": 1.71, "refractive_index_at_589_nm_by_polarisation": {"along a": 1.67, "along b": 1.75, "along c": 1.71}, "birefringence_at_long_wavelengths": 0.086, "birefringence_at_589_nm": 0.088, "abbe_number": null, "onset_of_direct_absorption_at_1_per_μm_eV": 3.97, "onset_above_band_gap_eV": 1.99, "onset_of_direct_absorption_at_10_per_μm_eV": 6.61, "direct_absorption_at_589_nm_per_μm": 0, "efficiency_of_an_ideal_solar_cell_0.5_μm_thick_by_direct_absorption_percent": 3.2}, "structure": {"cell": {"a": 2.957, "b": 8.364, "c": 9.967}, "sites": [["Li", "4i", 0, 0, 0.328], ["Pd", "4g", 0, 0.1826, 0], ["F", "4i", 0, 0, 0.1347], ["F", "8l", 0, 0.3488, 0.1364]], "relaxed_in": "r²SCAN", "starting_structure": "a calculated one from the Alexandria database"}, "ground_state": {"method": "r²SCAN", "program": "dft", "energy_above_hull_meV_per_atom": 66, "magnetic_order": "none"}, "notes_on_the_results": {"notes": ["Every transition is moved up by 1.83 eV, which makes the least direct gap 2.27 eV, as in HSE06. The band gap in HSE06 is 1.98 eV, and without phonons nothing is absorbed between the two.", "The transition across r²SCAN's least direct gap, at the zone-boundary point k = (0.5, 0, 0.5), is forbidden or nearly so: its Kane energy 2|p|²/m is under 0.01 eV. No transition at that point up to 3.0 eV higher has a mean Kane energy of 1 eV.", "Direct absorption that is under 1 per μm, but can still matter in a thick piece, begins at the least direct gap of 2.27 eV.", "Some polarisation reaches 1 per μm at 3.72 eV, and each has done so by 4.00 eV. But they don't all reach it at once until 7.11 eV. By axis, it is first reached at 3.72 eV along a, 3.99 eV along b and 3.87 eV along c.", "Up to 9 eV, the mean ε₂, smoothed by 0.1 eV, has peaks of 0.23 at 4.4 eV, 0.72 at 6.8 eV and 7.3 at 7.9 eV.", "The mean index rises by 0.0192 from 656 to 486 nm, for an Abbe number of 36.9, which doesn't count, since the crystal absorbs at or near those wavelengths.", "Sunlight (AM1.5G) offers 15.0 mA/cm² above the band gap of 1.98 eV, of which a film 500 nm thick on a mirror, with no reflection at its front, absorbs 2.1 by direct transitions. With only the radiative loss of a perfect absorber with that gap, a film's efficiency would be 3.2%. That is as uncertain as the absorption near the edge.", "The shift exceeds the gap that it corrects, so the strength of the absorption near the edge is uncertain.", "The remaining notes are on the crystal's structure and ground state.", "The crystal's relaxation began in space group C2/m with 10 atoms in the primitive cell, and ended within 0.03 Å of the higher symmetry of space group Immm.", "Another structure of this formula, one built by analogy in space group R-3, lies 35 meV per atom below the crystal.", "In r²SCAN, a gap as narrow as this crystal's is often half the real one, or less."]}, "run_times": {"this_property": ["HSE06 single point with band energies (10 atoms, 135 k-points, bands at 10 k-points): 37 s on 16 vCPUs (Intel Xeon).", "r²SCAN single point with independent-particle optics (10 atoms, 288 k-points, 144-point k-mesh for the optics, 81 bands, k·p interpolation between the k-points): 66 s on 4 vCPUs (Intel Xeon).", "r²SCAN single point with independent-particle optics (10 atoms, 288 k-points, 1 k-point for the optics, 23 empty bands): 32 s on 4 vCPUs (Intel Xeon).", "Together these used 16 vCPU-minutes."]}}